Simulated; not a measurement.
{"formula": "HgZn3(CO3)4", "space_group": "R32", "property": "orbital make-up of the electronic states", "method": {"name": "r²SCAN, with Löwdin's projections of the states", "program": "our DFT code", "known_error": "In our tests on 61 crystals, our DFT code and VASP agreed within 0.05 eV on a centre and 1 point on a share nine times in ten, but another choice of orbitals often changes a share by 10 to 60% of itself, and typically moves a centre by 0.1 eV, or by 0.3 for an early metal's d and 0.7 for a metal's p."}, "notes": ["Our DFT code projects the states on free atoms' orbitals, made orthogonal by Löwdin's method, and our own script averages over energy, so counts and shares are approximate.", "A shell's centre is the mean energy of the middle 80% of its filled states, over all its element's atoms, and its marks are the means around their 10% and 90% points. Its count includes its share of the bonds, so a formally empty shell has one too.", "What a shell has below the lowest energy that is counted, as in the 2s bands of N, O and F, is left out, so its count can be short.", "In our tests against measurement (in arXiv:1505.05245 and arXiv:2007.11150), r²SCAN put the d states of Zn and Cd 1.6 to 3.2 eV too high.", "Energies are from the valence-band top, and states are counted down to −12 eV, or −17 for Hg 5d and Zn 3d. A shell may have gaps between its marks, so its centre is a mean and needn't be a level. Weight in a distant band can pull a mark far out, and the centre too.", "The shares of the highest filled and the lowest empty state are means over any states that are degenerate with them. Those within 0.3 eV can differ, since a flatter band nearby can outweigh that state.", "These states are calculated without spin–orbit coupling, which would split Hg 5d.", "The remaining notes are on the crystal's structure and ground state.", "The gap in r²SCAN is typically 20 to 30% too narrow, by our tests."], "caution": "Some of these results are doubtful; see the notes after them.", "structure": {"cell": {"a": 9.553, "c": 7.767}, "sites": [["Hg", "3a", 0, 0, 0], ["Zn", "9d", 0.5384, 0, 0], ["C", "3b", 0, 0, 0.5], ["C", "9e", 0.46, 0, 0.5], ["O", "9e", 0.5939, 0, 0.5], ["O", "9e", 0.8654, 0, 0.5], ["O", "18f", 0.0072, 0.2061, 0.1802]], "relaxed_in": "r²SCAN", "starting_structure": "a calculated one from the Alexandria database"}, "values": {"filled_shells": {"Hg 5d": {"electrons_per_atom": 9.9, "centre_eV": -4.99, "lower_mark_eV": -6.5, "upper_mark_eV": -2.8}, "Zn 3d": {"electrons_per_atom": 10.0, "centre_eV": -4.28, "lower_mark_eV": -5.8, "upper_mark_eV": -2.6}, "C 2p": {"electrons_per_atom": 1.4, "centre_eV": -6.55, "lower_mark_eV": -7.7, "upper_mark_eV": -3.8}, "O 2p": {"electrons_per_atom": 4.9, "centre_eV": -3.79, "lower_mark_eV": -8.2, "upper_mark_eV": -0.8}}, "shares_within_0.3_eV_of_the_valence_band_top_percent": {"O 2p": 90, "Zn 3d": 8, "Hg 5d": 2, "the rest": 1}, "shares_within_0.3_eV_of_the_conduction_band_bottom_percent": {"O 2p": 16, "C 2p": 2, "the rest": 82}, "shares_of_the_highest_filled_state_percent": {"O 2p": 89, "Zn 3d": 9, "the rest": 2}, "shares_of_the_lowest_empty_state_percent": {"O 2p": 12, "C 2p": 1, "the rest": 87}}, "ground_state": {"method": "r²SCAN", "program": "our DFT code", "energy_above_hull_meV_per_atom": 14, "magnetic_order": "none"}, "notes_on_the_results": {"notes": ["The rest of the states lies in shells that aren't named, such as most elements' outer s, or in no orbital, as between the atoms. At the conduction-band bottom it is so large that the named shells are a poor description. Most metals' empty p shells aren't projected on, so their neighbours' counts and shares take in part of that weight."]}, "run_times": {"this_property": ["Our DFT code, r²SCAN single point with density of states (20 atoms, 5×5×5 k-mesh, 10×10×10 k-mesh for the density of states): 55 s on 16 vCPUs (Intel Xeon)."]}}